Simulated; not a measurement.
{"formula": "Rb2PuO2F4", "space_group": "C2/m", "property": "magnetic ordering temperature, exchange couplings and magnons", "method": {"name": "r²SCAN+U (U = 1 eV on Pu) fit to collinear orders' energies, with a classical Monte Carlo", "program": "The DFT code and UppASD 6.0.2", "known_error": "Our tests had too few crystals with such spins to give its error."}, "notes": ["These values belong to the calculated collinear order, which may well not be the real one, and another order would have others.", "The couplings are from the energies of collinear orders, with the relaxed crystal held. 20 runs were made, in cells of up to 36 atoms. The k-meshes have 16 to 36 points.", "The Curie–Weiss temperature is much rougher than an ordering temperature, and can have the wrong sign where couplings compete.", "With the same couplings, quantum spins S would have mean-field and Curie–Weiss temperatures (S + 1)/S times as large as these classical ones.", "With a U the couplings and magnons may still be too strong. Classical spins order too low, which can hide that in the temperature.", "The remaining notes are on the crystal's structure and ground state.", "r²SCAN+U can choose the wrong magnetic order, or give one to a crystal that really has none."], "caution": "The crystal's structure or ground state is in some doubt; see the notes after the results.", "structure": {"cell": {"a": 10.52, "b": 6.485, "c": 4.703, "beta": 88.88}, "sites": [["Rb", "4i", 0.3408, 0, 0.2979], ["Pu", "2a", 0, 0, 0], ["O", "4i", 0.1292, 0, 0.7554], ["F", "8j", 0.0986, 0.2531, 0.2186]], "relaxed_in": "r²SCAN+U (U = 1 eV on Pu)", "starting_structure": "a calculated one, made by putting other elements into a structure from the Materials Project or the Crystallography Open Database and relaxing it with the learned potential PET-OMat"}, "values": {"curie_temperature_K": null}, "ground_state": {"method": "r²SCAN+U", "program": "dft", "energy_above_hull_meV_per_atom": 0, "magnetic_order": "ferromagnetic", "kind_of_order_is_decided_in_this_method": false}, "notes_on_the_results": {"notes": ["Because of the f moments of Pu, none of the figures below is given as a value.", "They are fitted to E = −Σ J e·e over pairs of unit vectors, so a positive J favours parallel spins. There are 7 couplings, out to 9.4 Å, which take in those of longer bonds. Of the couplings, 1 is too small to tell from none, and taken as none. The fit misses the energies by 0.00 meV per spin, where those energies span 0.15 meV per spin. The spins are Pu 2.0 μB, by the orders' net moments. Spin–orbit coupling is left out, and the functional describes the f moments of Pu badly, so what follows may be far from the truth.", "The chief couplings in meV, each with the first atom's number of such neighbours: Pu–Pu +0.05 (2 at 4.70 Å), +0.01 (4 at 6.18 Å), 0.00 (2 at 6.48 Å), 0.00 (4 at 7.70 Å), 0.00 (4 at 7.83 Å), 0.00 (4 at 8.01 Å).", "All of one atom's couplings add up to: Pu +0.15 meV.", "In the model this order is stable against every small turn, so no spiral, canting or other order lies lower.", "In a classical Monte Carlo (UppASD) it orders at 0.35 K, against 0.58 K in mean field. The Curie–Weiss temperature is +0.58 K for these classical spins.", "Magnons, by UppASD's linear spin-wave theory without anisotropy: their band is 0.29 meV wide, and the stiffness D of ħω = Dq² is 0.57 meV Å², the geometric mean of three principal values that run from 0.29 to 1.2. That is an exchange stiffness A of 0.00 pJ/m.", "The remaining notes are on the crystal's structure and ground state.", "The ground state's moments on plutonium are the spins alone, without the orbital moments that spin–orbit coupling brings. The real moments on plutonium, and their order, may be quite different, or they may vanish.", "The magnetic order is undecided, since the lowest states are too close to rank with confidence."]}, "run_times": {"this_property": ["r²SCAN+U single point, 6 runs (18 atoms, spin-polarised): from 42 s (30 k-points) to 1.8 min (36 k-points) on 4 vCPUs (Intel Xeon), summing to 6.6 min.", "r²SCAN+U single point, 14 runs (spin-polarised): from 11 s (18 atoms, 30 k-points) to 1.7 min (36 atoms, 18 k-points) on 16 vCPUs, summing to 9.7 min.", "UppASD, classical Heisenberg Monte Carlo temperature scan with the model's ground state and spin waves (1 spin and 10 couplings per cell, supercells of some thousands of spins): 31 s on 16 vCPUs (AMD EPYC).", "Together these used 3.2 vCPU-hours."]}}